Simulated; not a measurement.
{"step": "Ti(CH3CH(CH3)O)2(NH3)* → Ti(CH3CH(CH3)O)2* + NH3*", "face": "TiN(100)", "about": "Part of a network of reactions for the thermal atomic layer deposition of TiN on itself. The slab was cut from the crystal at rev-vdW-DF2's lattice (a = 4.230 Å), and is 6.4 Å thick, with its lowest 50% of atoms held and N and Ti outermost. In rev-vdW-DF2 it had the lowest surface energy of 6 endings with the film's own formula, of 6 low-index faces that aren't polar, each in its smallest cell. In rev-vdW-DF2's tests of this slab with Cl, CO and an adatom, a finer k-mesh than the energies' moved an energy of adsorption by up to 0.03 eV (1.4%), a wider cell (where the site was the same) by 0.010 eV (0.5%), and more held layers by 0.12 eV (6.2%), where the percentages are of those energies' mean size. Its low work function can bring the program's warning of density in the vacuum, but 7.5 Å more vacuum moved the energies of NH₃, NH₂ and Br by under 0.001 eV (0.1% of their binding). Vibrations are taken on a rigid slab, so by the reduced mass the stretch of a bond to one of its N, other than H's, can be a quarter or more too low.", "method": "Plane-wave PAW DFT in our DFT code. rev-vdW-DF2 made the structures and vibrations, from starts that learned potentials proposed, and r²SCAN+rVV10, optB88-vdW and RPBE are single points on those structures. optB88-vdW is close kin to rev-vdW-DF2, so their agreement shows little, and RPBE has no dispersion, so it binds large fragments too weakly. A star marks what is adsorbed. Each fragment is alone in its cell on a clean face, where a film that grows is crowded and rough. Energies are electronic, with no zero-point energy unless they say so. The slab is Ti60N60, with its lowest 60 atoms held, in a cell of 1.34 nm² by 25 Å, with a dipole correction. Its k-mesh is 2×2 shifted for structures and 2×2 shifted for energies, which are extrapolated from a Gaussian smearing of 0.2 eV. Each energy had a search for lower electronic states. rev-vdW-DF2's also tested for a magnet, and the other methods have spin only where it found one. Wavenumbers are with the slab held still, so by the reduced mass the stretch of a bond to one of its atoms is too low, by up to about half where that atom is much the lighter. Reactants and products are each at their lowest found, and apart, from runs that aren't among those timed here. Atoms count as bonded within 1.22 times the sum of their covalent radii plus 0.1 Å, and hollows of different stacking aren't told apart.", "search": "The learned potential PET-MAD began 18 scans and 40 guesses with the bonds half made, and refined the lowest, which it also tried at 24 other places. Another learned potential climbed from 32 copies of the lowest tops. DFT tried 3 of the lowest paths, and a lower one may exist. Moves between sites and conformers are taken to be faster than the step. One calculator jumped between all these structures, which is the likely cause of any warning on its trajectory's energy.", "known_errors": ["Against 15 barriers of small molecules on Ru, Rh, Ir and NiAl, derived from measurements (three are those of functionals that match molecular beams, one of them RPBE), the mean absolute error was 0.41 eV (46% of the mean size) in rev-vdW-DF2, 0.50 (55%) in r²SCAN+rVV10, 0.35 (39%) in optB88-vdW and 0.16 (18%) in RPBE. On average rev-vdW-DF2 put the 7 from the gas 0.56 eV (77%) too low, the 5 splittings on the surface 0.29 eV (31%) too low and the 3 recombinations 0.28 eV (22%) too high. In rev-vdW-DF2, 29 differences between them of over 0.2 eV (0.87 on average) were 58% off, and 86% had the right sign. So rev-vdW-DF2 missed our pass mark (0.2 eV and 25%, with differences under 50% off and 85% right in sign). RPBE met it. Trends between faces are barely tested. No measured case had a halogen, a precursor or a large ligand, or was on Mo or a silicide.", "In all 26 whole reactions that were checked against tabulated enthalpies (of metal halides, carbonyls and RuO₄), all four methods put the way from the gaseous precursor to the film too far uphill, by a mean 1.6 to 1.9 eV a molecule (47% to 57% of the mean size). Their spread doesn't show this error, and how it's shared among the steps is unknown.", "A random 162 steps were searched again on PET-MAD alone, about three times as hard and from another seed. In rev-vdW-DF2 its top was over 0.1 eV lower (about 14% of a typical barrier) in 24, and that much higher in 11. Only 10 of the lower ones were converged saddles that lead to the products, and those were at most 0.5 eV lower.", "As a test of the program alone, VASP made r²SCAN+rVV10 single points on the same structures for 1099 steps of smaller fragments without spin. Its barriers differed from our DFT code's by a mean 0.004 eV (0.6% of their mean size), and by at most 0.03."], "outcome": "The top is a saddle that was converged on DFT's forces, with a negative curvature along its mode. DFT relaxations from its two sides gave the structures before and after it. Those could stop at 0.05 eV/Å, so either may be a shelf and no true minimum.", "top_above_the_reactants_eV": {"rev-vdW-DF2": 0.48, "r²SCAN+rVV10": 0.41, "optB88-vdW": 0.47, "RPBE": 0.74, "range": "0.33 eV, 63% of their mean size (0.07 eV without RPBE)"}, "reaction_energy_eV": {"rev-vdW-DF2": -0.01, "r²SCAN+rVV10": -0.02, "optB88-vdW": -0.01, "RPBE": 0.07, "range": "0.09 eV, of values near zero (0.01 eV without RPBE)", "signs": "too near zero to tell"}, "rates": {"about": "By transition-state theory, at kT/h over the highest in free energy of the top and the two sides, with no tunnelling, diffusion or count of equivalent paths. Where two fragments meet, a constant is per site, and is to be multiplied by both coverages. The adsorbate's atoms vibrate harmonically on a rigid slab, with imaginary modes and those under 50 cm⁻¹ raised to that, which understates the entropy of what is loosely bound.", "°C": [200, 300, 400], "forward": {"rev-vdW-DF2_zero_point_change_to_the_top_eV": -0.03, "rev-vdW-DF2_prefactor_over_the_top_at_300_°C_per_s": "1.4e+12", "log10_rate_constant_per_s": {"rev-vdW-DF2": [7.3, 8.1, 8.7], "r²SCAN+rVV10": [8.0, 8.8, 9.3], "optB88-vdW": [7.4, 8.3, 8.9], "RPBE": [4.5, 5.9, 6.8], "range": [3.5, 2.9, 2.5], "range_without_RPBE": [0.7, 0.7, 0.6]}}, "backward": {"rev-vdW-DF2_zero_point_change_to_the_top_eV": -0.04, "rev-vdW-DF2_prefactor_over_the_top_at_300_°C_per_s": "9.9e+11", "log10_rate_constant_per_s": {"rev-vdW-DF2": [7.2, 8.0, 8.6], "r²SCAN+rVV10": [7.8, 8.5, 9.1], "optB88-vdW": [7.3, 8.2, 8.7], "RPBE": [5.3, 6.5, 7.3], "range": [2.5, 2.0, 1.8], "range_without_RPBE": [0.6, 0.5, 0.5]}}}, "in_rev-vdW-DF2": {"apart": {"Ti(CH3CH(CH3)O)2(NH3)*": "Ti to 1 N and 4 Ti; O to 1 Ti (×2)", "Ti(CH3CH(CH3)O)2*": "Ti to 1 N and 4 Ti; O to 1 Ti (×2)", "NH3*": "N to 1 Ti"}, "along_the_path": {"before": {"eV_against_the_top_on_the_structures_mesh": -0.47, "parting_Ti1–N24_Å": 2.3, "bonded": "Ti to 1 N and 4 Ti; O to 1 Ti (×2)"}, "top": {"eV_against_the_top_on_the_structures_mesh": 0.0, "parting_Ti1–N24_Å": 2.6, "bonded": "Ti to 1 N and 4 Ti; O to 1 Ti (×2); N to 1 Ti"}, "after": {"eV_against_the_top_on_the_structures_mesh": -0.14, "parting_Ti1–N24_Å": 2.98, "bonded": "Ti to 1 N and 4 Ti; O to 1 Ti (×2); N to 1 Ti"}}, "at_the_top": {"bonds_to_the_slab_Å": {"Ti1–N(s)": [1.88], "Ti1–Ti(s)": [2.9, 2.9, 2.93, 2.97], "O12–Ti(s)": [2.21], "O23–Ti(s)": [2.21], "N24–Ti(s)": [2.55]}, "own_bonds_Å": {"C2–C6": 1.53, "C6–C8": 1.53, "Ti1–O12": 1.93, "C6–O12": 1.43, "C13–C17": 1.53, "C17–C19": 1.53, "Ti1–O23": 1.93, "C17–O23": 1.43, "Ti1–N24": 2.6}, "bader_charge_e": -0.02, "bader_charges_e": {"Ti1": 1.45, "C2": 0.02, "C6": 0.53, "C8": 0.02, "O12": -1.19, "C13": 0.02, "C17": 0.53, "C19": 0.02, "O23": -1.19, "N24": -1.14}, "work_function_eV": {"clean": 3.18, "with_it": 2.38}, "d_band_centre_of_the_bonded_atoms_when_clean_eV": 0.79, "moment_of_the_cell_μB": 0.65, "largest_move_of_a_slab_atom_Å": 0.15, "wavenumbers_cm-1": "167i 49 51 76 78 83 88 95 118 134 147 163 180 190 194 230 232 244 256 280 284 320 336 406 420 422 424 457 480 541 576 825 826 890 890 903 903 946 953 1097 1099 1103 1106 1118 1147 1148 1305 1305 1322 1323 1326 1326 1343 1345 1413 1413 1428 1430 1433 1435 1451 1453 1566 1582 2828 2830 2906 2907 2923 2923 2979 2979 2990 2990 3001 3002 3017 3017 3117 3354 3438", "structure_Å": "Ti1 0.00 0.00 1.87; C2 1.06 3.74 3.39; H3 -0.04 3.76 3.47; H4 1.34 4.33 2.50; H5 1.48 4.24 4.27; C6 1.59 2.32 3.27; H7 1.33 1.77 4.19; C8 3.11 2.30 3.13; H9 3.59 2.64 4.06; H10 3.46 1.28 2.89; H11 3.43 2.99 2.33; O12 0.96 1.65 2.17; C13 -0.56 -3.82 3.13; H14 0.50 -3.65 2.89; H15 -0.63 -4.40 4.06; H16 -1.01 -4.43 2.33; C17 -1.30 -2.49 3.27; H18 -0.94 -2.00 4.19; C19 -2.81 -2.69 3.39; H20 -3.19 -3.23 2.50; H21 -3.33 -1.73 3.47; H22 -3.05 -3.30 4.28; O23 -1.00 -1.62 2.17; N24 -2.17 1.32 2.44; H25 -2.97 1.79 1.97; H26 -1.72 2.03 3.02; H27 -2.58 0.60 3.05; Ti(s) -1.91 1.15 -0.09; Ti(s) 1.09 1.90 -0.03; Ti(s) -1.17 -1.86 -0.03; Ti(s) 1.86 -1.12 -0.09; N(s) -0.04 0.02 -0.01"}}, "notes": ["Whatever has over nine atoms other than H is in a wider cell than the rest. Each energy is taken against its own cell's clean slab."], "run_times": ["a search for a fragment's poses with the learned potential PET-MAD (147 atoms): 950 s on 16 vCPUs (AMD EPYC).", "a search for a step's saddles with the learned potential PET-MAD (147 atoms): 2,826 s on 16 vCPUs (AMD EPYC).", "rev-vdW-DF2 search for a saddle and its ends in our DFT code, with the learned potential PET-MAD choosing the steps (147 atoms): 5,601 s on 16 vCPUs (Intel Xeon).", "rev-vdW-DF2 relaxation of a slab in our DFT code (120 atoms): 53 s on 16 vCPUs (AMD EPYC).", "rev-vdW-DF2 single point on a slab in our DFT code, with a search for lower electronic states, 3 runs (120 to 147 atoms): 85 to 949 s each on 16 vCPUs (AMD EPYC, Intel Xeon).", "r²SCAN+rVV10 single point on a slab in our DFT code, with a search for lower electronic states, 2 runs (120 to 147 atoms): 297 to 896 s each on 16 vCPUs (Intel Xeon).", "optB88-vdW single point on a slab in our DFT code, with a search for lower electronic states, 2 runs (120 to 147 atoms): 63 to 512 s each on 16 vCPUs (AMD EPYC).", "RPBE single point on a slab in our DFT code, with a search for lower electronic states, 2 runs (120 to 147 atoms): 45 to 352 s each on 16 vCPUs (AMD EPYC, Intel Xeon).", "searches for saddles and their ends with a learned potential, and not DFT (147 atoms): 38 s on one shared H100.", "rev-vdW-DF2 force constants of an adsorbate by finite differences in our DFT code, 5 runs (147 atoms): 1,525 to 4,047 s each on 16 vCPUs (AMD EPYC, Intel Xeon)."]}